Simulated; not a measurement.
{"formula": "C13H22O4", "space_group": "P-1", "property": "orbital make-up of the electronic states", "method": {"name": "r²SCAN+rVV10, with Löwdin's projections of the states", "program": "our DFT code", "known_error": "In our tests on 61 crystals, our DFT code and VASP agreed within 0.05 eV on a centre and 1 point on a share nine times in ten, but another choice of orbitals often changes a share by 10 to 60% of itself, and typically moves a centre by 0.1 eV, or by 0.3 for an early metal's d and 0.7 for a metal's p."}, "notes": ["Our DFT code projects the states on free atoms' orbitals, made orthogonal by Löwdin's method, and our own script averages over energy, so counts and shares are approximate.", "A shell's centre is the mean energy of the middle 80% of its filled states, over all its element's atoms, and its marks are the means around their 10% and 90% points. Its count includes its share of the bonds, so a formally empty shell has one too.", "What a shell has below the lowest energy that is counted, as in the 2s bands of N, O and F, is left out, so its count can be short.", "Energies are from the valence-band top, and states are counted down to −12 eV. A shell may have gaps between its marks, so its centre is a mean and needn't be a level. Weight in a distant band can pull a mark far out, and the centre too.", "The shares of the highest filled and the lowest empty state are means over any states that are degenerate with them. Those within 0.3 eV can differ, since a flatter band nearby can outweigh that state.", "The remaining notes are on the crystal's structure and ground state.", "In a crystal of molecules, the gap in r²SCAN+rVV10 was typically 35 to 45% narrower than by G₀W₀ in our tests."], "caution": "Some of these results are doubtful; see the notes after them.", "values": {"filled_shells": {"C 2p": {"electrons_per_atom": 2.8, "centre_eV": -4.33, "lower_mark_eV": -8.4, "upper_mark_eV": -1.5}, "H 1s": {"electrons_per_atom": 0.7, "centre_eV": -4.42, "lower_mark_eV": -8.9, "upper_mark_eV": -1.6}, "O 2p": {"electrons_per_atom": 4.5, "centre_eV": -3.64, "lower_mark_eV": -8.6, "upper_mark_eV": -0.6}}, "shares_within_0.3_eV_of_the_valence_band_top_percent": {"O 2p": 60, "C 2p": 31, "H 1s": 5, "the rest": 5}, "shares_within_0.3_eV_of_the_conduction_band_bottom_percent": {"H 1s": 41, "C 2p": 16, "O 2p": 2, "the rest": 41}, "shares_of_the_highest_filled_state_percent": {"O 2p": 60, "C 2p": 31, "H 1s": 4, "the rest": 4}, "shares_of_the_lowest_empty_state_percent": {"H 1s": 45, "C 2p": 12, "O 2p": 1, "the rest": 42}}, "structure": {"cell": {"a": 5.324, "b": 9.75, "c": 12.297, "alpha": 92.03, "beta": 94.9, "gamma": 103.15}, "sites": [["C", "2i", 0.0553, 0.1304, 0.2651], ["C", "2i", 0.0604, 0.9795, 0.2928], ["C", "2i", 0.1034, 0.7414, 0.2145], ["C", "2i", 0.103, 0.8942, 0.1919], ["C", "2i", 0.1222, 0.6499, 0.1122], ["C", "2i", 0.1374, 0.3442, 0.7364], ["C", "2i", 0.2053, 0.4865, 0.8017], ["C", "2i", 0.2184, 0.66, 0.3863], ["C", "2i", 0.2796, 0.5152, 0.3839], ["C", "2i", 0.3035, 0.2029, 0.2175], ["C", "2i", 0.3362, 0.7454, 0.4909], ["C", "2i", 0.354, 0.1179, 0.1188], ["C", "2i", 0.3549, 0.9667, 0.1458], ["H", "2i", 0.0159, 0.3762, 0.0393], ["H", "2i", 0.0272, 0.1905, 0.3382], ["H", "2i", 0.059, 0.1094, 0.8705], ["H", "2i", 0.1103, 0.8711, 0.7949], ["H", "2i", 0.1191, 0.0714, 0.6733], ["H", "2i", 0.2197, 0.9823, 0.3561], ["H", "2i", 0.198, 0.4566, 0.4516], ["H", "2i", 0.2019, 0.4567, 0.3069], ["H", "2i", 0.2032, 0.1174, 0.0522], ["H", "2i", 0.2393, 0.5758, 0.7498], ["H", "2i", 0.2668, 0.6871, 0.5607], ["H", "2i", 0.3007, 0.2941, 0.74], ["H", "2i", 0.2825, 0.8468, 0.4934], ["H", "2i", 0.293, 0.3089, 0.1947], ["H", "2i", 0.3224, 0.6535, 0.0952], ["H", "2i", 0.3754, 0.4945, 0.8604], ["H", "2i", 0.3835, 0.9071, 0.0727], ["H", "2i", 0.4667, 0.2148, 0.2807], ["H", "2i", 0.4891, 0.5268, 0.3935], ["H", "2i", 0.4532, 0.2379, 0.5038], ["H", "2i", 0.5167, 0.9658, 0.207], ["H", "2i", 0.4613, 0.8307, 0.911], ["O", "2i", 0.0173, 0.5084, 0.1407], ["O", "2i", 0.0255, 0.3139, 0.9761], ["O", "2i", 0.0544, 0.3504, 0.6241], ["O", "2i", 0.3118, 0.7358, 0.2944]], "relaxed_in": "r²SCAN+rVV10", "starting_structure": "a measured one from the Crystallography Open Database"}, "ground_state": {"method": "r²SCAN+rVV10", "program": "our DFT code", "energy_above_hull_meV_per_atom": 135, "magnetic_order": "none"}, "notes_on_the_results": {"notes": ["The rest of the states lies in shells that aren't named, such as most elements' outer s, or in no orbital, as between the atoms. At the conduction-band bottom it is so large that the named shells are a poor description."]}, "run_times": {"this_property": ["Our DFT code, r²SCAN+rVV10 single point with density of states (78 atoms, 45 k-points, 330-point k-mesh for the density of states): 2.4 min on 16 vCPUs (AMD EPYC)."]}}